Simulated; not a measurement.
{"formula": "Zr10RhSnSb4", "space_group": "I422", "property": "relaxed structure and formation energy", "method": {"name": "r²SCAN", "program": "dft", "known_error": "On compounds other than oxides and halides in our tests, it missed measured formation enthalpies by 0.06 eV per atom and volumes by 1.6% on average. Its competing phases and elements may have used any of our builds. Put on one zero, their energies agreed within 0.13 meV per atom in nine of ten, but about one magnetic run in fifty ended in another state."}, "notes": ["A learned potential took the relaxation's first steps, and DFT finished it. No distortion of lower symmetry was looked for, except any that an order of spins or orbitals brings, so the crystal may be unstable against one.", "The values with spin–orbit coupling rest on a further run, with no atom moved. All the others leave it out.", "The hull is built from a list of measured and predicted phases of these elements, in the same method. Most of those were relaxed by a learned potential and then loosely by DFT, which in a few left the potential's cell as it was.", "In our tests the cohesive energies of 22 transition metals missed by 0.4 eV per atom on average, and a compound carries its elements' errors in proportion.", "The states at the Fermi level are averaged over about 0.1 eV.", "A label such as Zr1 counts that element's sites, in the structure's order.", "Our list of phases has no other structure of this formula, so none was compared.", "r²SCAN puts grey tin, the reference for Sn, about 0.1 eV per atom too far below white tin, the metal (against the real difference in Mehl et al., arXiv:2010.07168). So a metal's formation energy can be about 0.1 eV too high for each Sn atom, as our fit to measured intermetallics also finds, with a wide scatter. That changes its energy above the hull only where elemental Sn is a competing phase."], "structure": {"cell": {"a": 11.17, "c": 5.588}, "sites": [["Zr", "4c", 0, 0.5, 0], ["Zr", "16k", 0.0772, 0.2167, 0.2441], ["Rh", "2a", 0, 0, 0], ["Sn", "2b", 0, 0, 0.5], ["Sb", "8j", 0.163, 0.663, 0.25]], "relaxed_in": "r²SCAN", "before_relaxation": {"source": "a calculated one, made by putting other elements into a structure from the Materials Project or the Crystallography Open Database and relaxing it with the learned potential PET-OMat", "space_group": "I422", "cell": {"a": 11.175, "c": 5.581}, "sites": [["Zr", "4c", 0, 0.5, 0], ["Zr", "16k", 0.076, 0.2171, 0.2434], ["Rh", "2a", 0, 0, 0], ["Sn", "2b", 0, 0, 0.5], ["Sb", "8j", 0.1636, 0.6636, 0.25]]}}, "values": {"formation_energy_eV_per_atom": -0.747, "energy_above_hull_meV_per_atom": 24, "cohesive_energy_eV_per_atom": 5.48, "band_gap_eV": 0.0, "states_at_fermi_level_per_eV_per_atom": 0.72, "unenhanced_sommerfeld_coefficient_mJ_per_K2_per_mol_of_atoms": 1.69, "density_g_per_cm3": 7.72, "volume_Å3_per_atom": 21.79, "magnetic_order": "none", "formation_energy_with_spin_orbit_eV_per_atom": -0.747, "band_gap_with_spin_orbit_eV": 0.0, "states_at_fermi_level_with_spin_orbit_per_eV_per_atom": 0.71, "dimensions_of_bonding": 3, "is_polar": false, "nearest_neighbours_Å": {"Rh–Sn": 2.79, "Zr–Zr": 2.79, "Zr–Rh": 2.91, "Zr–Sb": 2.93}, "neighbours": {"Zr1": "10 Zr (2 at 2.79, 4 at 3.55 and 4 at 3.58 Å) and 4 Sb at 2.93 Å", "Zr2": "1 Rh at 2.91 Å, 1 Sn at 2.94 Å, 4 Sb at 2.96 to 3.27 Å and 9 Zr at 3.23 to 3.63 Å", "Rh": "2 Sn at 2.79 Å and 8 Zr at 2.91 Å", "Sn": "2 Rh at 2.79 Å and 8 Zr at 2.94 Å", "Sb": "10 Zr at 2.93 to 3.27 Å"}, "shortest_distances_of_other_pairs_Å": {"Sb–Sb": 3.92}, "lowest_mixture_of_other_formulas": [{"formula": "Zr6RhSb2", "space_group": "P-62m", "share_of_atoms": 0.438, "formation_energy_eV_per_atom": -0.737, "structure_is_by_analogy": true}, {"formula": "Zr10Sn3Sb4", "space_group": "P31m", "share_of_atoms": 0.354, "formation_energy_eV_per_atom": -0.782, "structure_is_from": "our own calculations"}, {"formula": "Zr2Sb", "space_group": "I4/mmm", "share_of_atoms": 0.167, "formation_energy_eV_per_atom": -0.745, "structure_is_from": "the Materials Project"}, {"formula": "ZrRhSb", "space_group": "F-43m", "share_of_atoms": 0.042, "formation_energy_eV_per_atom": -1.138, "structure_is_from": "the Materials Project"}], "energy_above_that_mixture_meV_per_atom": 24}, "notes_on_the_results": {"notes": ["The formation energy is relative to ω-Zr (lower in r²SCAN than its usual form), fcc Rh, grey Sn and rhombohedral Sb.", "No lower state came from starting with parallel spins. The first, coarse run had moments, which died in the relaxation."]}, "run_times": {"relaxation_and_ground_state": ["The learned potential PET-MAD, first guess at the structure, which DFT may not use (16 atoms): 10 s on 4 vCPUs (Intel Xeon).", "r²SCAN single point, 5 runs (16 atoms): from 19 s (24 k-points, spin-polarised) to 97 s (320 k-points) on 4 vCPUs, summing to 4.5 min.", "r²SCAN relaxation, 2 runs (16 atoms, 160 k-points, spin-polarised, 5 steps): 27 to 44 s each on 16 vCPUs.", "r²SCAN single point with band energies (16 atoms, 160 k-points, bands at 82 k-points): 87 s on 4 vCPUs (Intel Xeon 6975P-C).", "r²SCAN single point with density of states (16 atoms, 81 k-points, 648-point k-mesh for the density of states): 58 s on 4 vCPUs (Intel Xeon 6975P-C).", "r²SCAN+SOC single point with density of states (16 atoms, 81 k-points, 648-point k-mesh for the density of states): 6 s on one H100 GPU.", "Together these used 47 vCPU-minutes and 6 s of an H100."]}}